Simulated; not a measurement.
{"formula": "Ca3Ni4Cu4", "space_group": "I-43m", "property": "orbital make-up of the electronic states", "method": {"name": "r²SCAN, with Löwdin's projections of the states", "program": "our DFT code", "known_error": "In our tests on 61 crystals, our DFT code and VASP agreed within 0.05 eV on a centre and 1 point on a share nine times in ten, but another choice of orbitals often changes a share by 10 to 60% of itself, and typically moves a centre by 0.1 eV, or by 0.3 for an early metal's d and 0.7 for a metal's p."}, "notes": ["Our DFT code projects the states on free atoms' orbitals, made orthogonal by Löwdin's method, and our own script averages over energy, so counts and shares are approximate.", "A shell's centre is the mean energy of the middle 80% of its filled states, over all its element's atoms, and its marks are the means around their 10% and 90% points. Its count includes its share of the bonds, so a formally empty shell has one too.", "Energies are from the Fermi level, and states are counted down to −12 eV. A shell may have gaps between its marks, so its centre is a mean and needn't be a level. Weight in a distant band can pull a mark far out, and the centre too.", "Densities of states are of both spins, and are converged to about 5%, except beside narrow peaks and in dips. Those at the Fermi level are averaged over about 0.1 eV, so beside a steep edge they take in its tail.", "The rest of the states lies in shells that aren't named, such as most elements' outer s, or in no orbital, as between the atoms. Most metals' empty p shells aren't projected on, so their neighbours' counts and shares take in part of that weight.", "The empty d shell of Ca is projected on for the shares, and not for the counts.", "The d shell of Ca is wide enough to take in part of the neighbours' states, so its weight at the Fermi level can be too high."], "values": {"filled_shells": {"Ni 3d": {"electrons_per_atom": 9.0, "centre_eV": -1.53, "lower_mark_eV": -3.4, "upper_mark_eV": -0.4}, "Cu 3d": {"electrons_per_atom": 9.8, "centre_eV": -2.74, "lower_mark_eV": -3.5, "upper_mark_eV": -1.4}}, "states_at_the_fermi_level_per_eV_per_atom": 0.18, "mean_states_per_eV_per_atom_in_ranges_from_the_fermi_level": {"−1.5 to 0 eV": 1.65, "−0.3 to 0 eV": 0.81, "0 to 0.3 eV": 0.16, "0 to 1.5 eV": 0.44}, "shares_at_the_fermi_level_percent": {"Ni 3d": 48, "Ca 3d": 14, "Cu 3d": 9, "the rest": 29}, "states_at_the_fermi_level_per_eV_per_atom_of_its_element": {"Ca 3d": 0.088, "Ni 3d": 0.23, "Cu 3d": 0.045}}, "structure": {"cell": {"a": 7.199}, "sites": [["Ca", "6b", 0, 0.5, 0.5], ["Ni", "8c", 0.1174, 0.1174, 0.1174], ["Cu", "8c", 0.302, 0.302, 0.302]], "relaxed_in": "r²SCAN", "starting_structure": "a calculated one from the Alexandria database"}, "ground_state": {"method": "r²SCAN", "program": "our DFT code", "energy_above_hull_meV_per_atom": 61, "magnetic_order": "none"}, "notes_on_the_results": {"notes": ["Within 1.5 eV of the Fermi level the density of states, per eV and atom and averaged over about 0.1 eV, is highest (2.53) at −0.70 eV. It stays above half of that from −1.33 to −0.23 eV. Within 1.5 eV of the Fermi level it is lowest (0.15) at +0.05 eV."]}, "run_times": {"this_property": ["Our DFT code, r²SCAN single point with density of states, 2 runs (11 atoms, 7×7×7 k-mesh, 13×13×13 k-mesh for the density of states): 27 to 40 s each on 16 vCPUs (Intel Xeon).", "Of these, the runs added for the analysis of the shells (methods run: r²SCAN) used 7.2 vCPU-minutes.", "Of these, the runs added for the analysis of the Fermi level (methods run: r²SCAN) used 11 vCPU-minutes.", "A calculation may also rest on runs that weren't added for it."]}}